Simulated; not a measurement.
{"formula": "Ra2In2O5", "space_group": "Ima2", "property": "point defect", "of": {"defect": "V on In's site", "site": ["In", "4b", 0.25, 0.5599, 0.0163]}, "method": {"name": "HSE06 supercell at one k-point, with the atoms held where r²SCAN left them after a search in PBEsol, and corrected for its size", "program": "VASP 6.6.1, with our DFT code for the band gap and the permittivities, and pydefect 0.10.1 for the correction", "known_error": "Twelve levels of V to Ni in five semiconductors, none an oxide or halide, lay 0.2 eV too near the valence band on average and up to 0.75."}, "notes": ["Where V has a partly filled d or f shell, its levels are less sure, since its structures and spins come from semilocal functionals, and a hybrid too can misplace such a shell.", "Only the nearest neighbours are listed, so longer bonds may be left out.", "The remaining notes are on the crystal's structure and ground state.", "Nearly all the compounds of Ra from which the hull is built are copies of like elements' compounds, so a missing competing phase is likelier than usual.", "The gap of an oxide of Zn, Cd, In or tetravalent Sn in r²SCAN is often half the real one."], "caution": "Some of these results are doubtful; see the notes after them.", "values": {"host_band_gap_eV": 1.89, "stable_charges": null, "transition_levels": [{"charges": "+2/+1", "above_valence_band_eV": null, "below_conduction_band_eV": null}, {"charges": "+1/0", "above_valence_band_eV": null, "below_conduction_band_eV": null}]}, "structure": {"cell": {"a": 16.945, "b": 6.203, "c": 6.092}, "sites": [["Ra", "8c", 0.1112, 0.0101, 0], ["In", "4a", 0, 0, 0.4961], ["In", "4b", 0.25, 0.5599, 0.0163], ["O", "4b", 0.25, 0.6521, 0.3433], ["O", "8c", 0.0064, 0.7459, 0.2497], ["O", "8c", 0.1366, 0.0491, 0.4784]], "relaxed_in": "r²SCAN", "starting_structure": "a guess, made by putting other elements into another crystal's structure, with its cell estimated from like compounds, by learned potentials and a fit to DFT's volumes"}, "ground_state": {"method": "r²SCAN", "program": "our DFT code", "energy_above_hull_meV_per_atom": 10, "magnetic_order": "none"}, "notes_on_the_results": {"notes": ["Charges from +2 to 0 were calculated, in a supercell of 72 atoms whose images lie 9.5 Å apart. There, at one mean-value k-point, away from Γ, VASP relaxed 15 defect structures with PBEsol, and then, with r²SCAN, the best at each charge that the defect held. A relaxation stops, often at its first step in the second functional, once it is predicted to gain under 4 meV more in the first or 8 meV in the second, and that gain is counted. One that runs out of steps may have up to 50 meV left. The size correction (after Kumagai and Oba) uses a static permittivity of 13.5 to 16.4 by axis. Of two sites it is on the one that is lowest at a charge of +2, by 1.55 eV in PBEsol. Its other charges were started only there, and on another site its levels may differ.", "VASP then ran HSE06 on two of the defect's structures and on the perfect cell, with the atoms held. Those are the states that were stable in r²SCAN or might become so, with any other spin that lay lowest in PBEsol but that neither of the two could hold, and the hybrid hasn't tested any other charge. The valence-band top is the perfect cell's highest level, moved by r²SCAN's step from its k-point to the true top, and the gap of 1.9 eV is HSE06's by our DFT code. These values leave out spin–orbit coupling, which hardly changes the ground state's gap.", "As the Fermi level rises through the gap, the defect's charge seems to go from +2 to +1, then 0. (+2/+1) isn't settled: at a charge of +1, the study in r²SCAN, with self-interaction taken out, traps its electron, and the hybrid binds it less than that study does, and by under 0.6 eV if at all, on a structure from that study. (+1/0) isn't settled: at a charge of +1, the study in r²SCAN, with self-interaction taken out, traps its electron, and the hybrid binds it less than that study does, and by under 0.6 eV if at all, on a structure from that study. It isn't known whether the defect can turn negative.", "Counting from the valence-band top, the study from r²SCAN's energies, in the same gap, has (+2/+1) at 1.56 eV; (+1/0) not settled. That study's energy at a charge of +1 isn't plain r²SCAN's, whose self-interaction tends to spread a carrier. The trapped electron's energy is taken from its orbital, as calculated in the same structure without that carrier.", "At a charge of +2, it has 4 O at 1.69 to 1.75 Å, where In had 4 O at 2.06 Å.", "With self-interaction taken out, the study in r²SCAN traps an electron 0.33 eV from the conduction-band bottom, at a charge of +1. Methods can differ by half an eV or more on such a carrier, even on one structure.", "These further numbers aren't settled. A state at a charge of +1 isn't counted, since a carrier is bound less than in r²SCAN with its self-interaction taken out. If it is counted, then by HSE06's own states, at +2 and +1, (+2/+1) lies 0.06 eV below the conduction-band bottom."]}, "run_times": {"this_property": ["Our DFT code, r²SCAN single point (18 atoms, 32 k-points): 44 s on 4 vCPUs (Intel Xeon).", "Our DFT code, HSE06 single point with band energies (18 atoms, 32 k-points, bands at 1 k-point): 2.8 min on 32 vCPUs (Intel Xeon).", "Our DFT code, r²SCAN single point with band energies (18 atoms, 64 k-points, bands at 4 k-points): 84 s on 4 vCPUs (Intel Xeon).", "Our DFT code, r²SCAN DFPT Γ-point phonons, permittivity and Born charges with their ground state (18 atoms, 75 k-points, 192-point k-mesh for the field's response in a reduced basis): 44 min on 16 vCPUs (Intel Xeon).", "pydefect, finite-size charge corrections, 15 runs: 2 to 4 s each on 4 vCPUs, summing to 41 s.", "Its runs, timed or not, include those on the perfect crystal, and the semilocal search for the defect's structures."]}}